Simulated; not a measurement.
{"formula": "FePt3", "space_group": "P6_3/mmc", "property": "orbital make-up of the electronic states", "method": {"name": "r²SCAN, with Löwdin's projections of the states", "program": "our DFT code", "known_error": "In our tests on 61 crystals, our DFT code and VASP agreed within 0.05 eV on a centre and 1 point on a share nine times in ten, but another choice of orbitals often changes a share by 10 to 60% of itself, and typically moves a centre by 0.1 eV, or by 0.3 for an early metal's d and 0.7 for a metal's p."}, "notes": ["Our DFT code projects the states on free atoms' orbitals, made orthogonal by Löwdin's method, and our own script averages over energy, so counts and shares are approximate.", "A shell's centre is the mean energy of the middle 80% of its filled states, over all its element's atoms, and its marks are the means around their 10% and 90% points. Its count includes its share of the bonds, so a formally empty shell has one too.", "Energies are from the Fermi level, and states are counted down to −12 eV. A shell may have gaps between its marks, so its centre is a mean and needn't be a level. Weight in a distant band can pull a mark far out, and the centre too.", "Densities of states are of both spins, and are converged to about 5%, except beside narrow peaks and in dips. Those at the Fermi level are averaged over about 0.1 eV, so beside a steep edge they take in its tail.", "The rest of the states lies in shells that aren't named, such as most elements' outer s, or in no orbital, as between the atoms. Most metals' empty p shells aren't projected on, so their neighbours' counts and shares take in part of that weight.", "These states are calculated without spin–orbit coupling, which would split Pt 5d.", "The remaining notes are on the crystal's structure and ground state.", "r²SCAN puts the magnetic metals Cr, Fe and Co too low in energy beside many of their compounds, so one that has been made can seem unstable, most of all where that element is among its competing phases.", "r²SCAN can give a metal moments that are too large, or that the real one lacks, and can choose the wrong order."], "values": {"filled_shells": {"Fe 3d": {"electrons_per_atom": 6.4, "centre_eV": -4.13, "lower_mark_eV": -6.1, "upper_mark_eV": -1.4}, "Pt 5d": {"electrons_per_atom": 9.0, "centre_eV": -3.66, "lower_mark_eV": -6.3, "upper_mark_eV": -1.1}}, "states_at_the_fermi_level_per_eV_per_atom": 0.59, "mean_states_per_eV_per_atom_in_ranges_from_the_fermi_level": {"−1.5 to 0 eV": 0.92, "−0.3 to 0 eV": 0.62, "0 to 0.3 eV": 0.63, "0 to 1.5 eV": 0.93}, "shares_at_the_fermi_level_percent": {"Pt 5d": 63, "Fe 3d": 20, "the rest": 17}, "states_at_the_fermi_level_per_eV_per_atom_of_its_element": {"Fe 3d": 0.47, "Pt 5d": 0.5}}, "structure": {"cell": {"a": 5.527, "c": 4.454}, "sites": [["Fe", "2c", "1/3", "2/3", 0.25], ["Pt", "6h", 0.832, 0.664, 0.25]], "relaxed_in": "r²SCAN", "starting_structure": "a calculated one from the Alexandria database"}, "ground_state": {"method": "r²SCAN", "program": "our DFT code", "energy_above_hull_meV_per_atom": 48, "magnetic_order": "ferromagnetic"}, "notes_on_the_results": {"notes": ["Within 1.5 eV of the Fermi level the density of states, per eV and atom and averaged over about 0.1 eV, is highest (1.84) at −1.45 eV. It stays above half of that from −2.53 to −1.07 eV, which reaches beyond those 1.5 eV. Within 1.5 eV of the Fermi level it is lowest (0.36) at the upper end of that range.", "The remaining notes are on the crystal's structure and ground state.", "The crystal lies 48 meV per atom above another structure of this formula, a measured one (COD 9013737) in space group Pm-3m."]}, "run_times": {"this_property": ["Our DFT code, r²SCAN single point with density of states (8 atoms, 8×8×8 k-mesh, 2,940-point k-mesh for the density of states, spin-polarised): 31 s on 16 vCPUs (AMD EPYC)."]}}